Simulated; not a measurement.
{"formula": "Au3InSn", "space_group": "P2_1/m", "property": "plasma frequency and Fermi velocity", "method": {"name": "r²SCAN", "program": "The DFT code and BoltzTraP2 26.3.1", "known_error": "In our tests on 28 metals, its plasma frequencies missed the measured ones by 13% in the median and were mostly too high, most of all in the magnets Fe and FeSn, at 1.7 and 2.6 times the measured."}, "notes": ["BoltzTraP2 interpolated the bands from 16214 irreducible k-points. The sums over the Fermi surface are at 300 K, without spin–orbit coupling. The plasma frequency is Drude's, unscreened. All electrons are taken to have one mean free path λ, which isn't calculated. Correlations that make electrons heavier are left out."], "values": {"plasma_frequency_eV": 6.16, "rms_fermi_velocity_1e5_m_per_s": 9.43, "resistivity_times_mean_free_path_1e-16_ohm_m2": 12.7, "lowest_plasma_frequency_eV": 6.09, "highest_plasma_frequency_eV": 6.25, "resistivity_times_mean_free_path_along_best_axis_1e-16_ohm_m2": 12.4, "resistivity_times_mean_free_path_along_worst_axis_1e-16_ohm_m2": 13.0}, "structure": {"cell": {"a": 5.488, "b": 7.106, "c": 5.687, "beta": 105.86}, "sites": [["Au", "2e", 0.0222, 0.25, 0.2917], ["Au", "4f", 0.3066, 0.5508, 0.122], ["In", "2e", 0.5706, 0.25, 0.4144], ["Sn", "2e", 0.1648, 0.25, 0.7909]], "relaxed_in": "r²SCAN", "starting_structure": "a calculated one from the Alexandria database"}, "ground_state": {"method": "r²SCAN", "program": "dft", "energy_above_hull_meV_per_atom": 65, "magnetic_order": "none"}, "notes_on_the_results": {"notes": ["The plasma frequency is 6.25 eV at 5° from a, 6.14 at 5° from the normal to the ab plane and 6.09 along b, with a root mean square of 6.16. On their own k-mesh, these sums have 0.35 states per eV and atom at the Fermi level.", "The resistivity times λ is 12.4 × 10⁻¹⁶ Ω m² at 9° from [10−1], 12.9 at 12° from [101] and 13.0 along b, with a harmonic mean of 12.7.", "The remaining notes are on the crystal's structure and ground state.", "Another structure of this formula, one from Alexandria in space group Pmmn, lies 37 meV per atom below the crystal."]}, "run_times": {"this_property": ["r²SCAN single point with band energies, 32 runs (10 atoms, 210 k-points): from 13 s (bands at 108 k-points) to 62 s (bands at 947 k-points) on 16 vCPUs (Intel Xeon), summing to 23 min.", "BoltzTraP2, band interpolation and Boltzmann transport, 4 runs (10 atoms, 8 bands): from 6 s (108 irreducible k-points) to 29 s (2,052 irreducible k-points) on 4 vCPUs (AMD EPYC), summing to 58 s.", "BoltzTraP2, band interpolation and Boltzmann transport, 2 runs (10 atoms, 8 bands): 79 s (5,678 irreducible k-points) and 14 min (16,214 irreducible k-points) on 32 vCPUs.", "Together these used 14 vCPU-hours."]}}